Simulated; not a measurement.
{"formula": "BaPtGe3", "space_group": "I4mm", "property": "orbital make-up of the electronic states", "method": {"name": "r²SCAN, with Löwdin's projections of the states", "program": "our DFT code", "known_error": "In our tests on 61 crystals, our DFT code and VASP agreed within 0.05 eV on a centre and 1 point on a share nine times in ten, but another choice of orbitals often changes a share by 10 to 60% of itself, and typically moves a centre by 0.1 eV, or by 0.3 for an early metal's d and 0.7 for a metal's p."}, "notes": ["Our DFT code projects the states on free atoms' orbitals, made orthogonal by Löwdin's method, and our own script averages over energy, so counts and shares are approximate.", "A shell's centre is the mean energy of the middle 80% of its filled states, over all its element's atoms, and its marks are the means around their 10% and 90% points. Its count includes its share of the bonds, so a formally empty shell has one too.", "Energies are from the Fermi level, and states are counted down to −12 eV, or −17 for Ba 5p, Ge 4s and Ge 4p. A shell may have gaps between its marks, so its centre is a mean and needn't be a level. Weight in a distant band can pull a mark far out, and the centre too.", "Densities of states are of both spins, and are converged to about 5%, except beside narrow peaks and in dips. Those at the Fermi level are averaged over about 0.1 eV, so beside a steep edge they take in its tail.", "The rest of the states lies in shells that aren't named, such as most elements' outer s, or in no orbital, as between the atoms. Most metals' empty p shells aren't projected on, so their neighbours' counts and shares take in part of that weight.", "The empty d shell of Ba is projected on for the shares, and not for the counts.", "The d shell of Ba is wide enough to take in part of the neighbours' states, so its weight at the Fermi level can be too high.", "These states are calculated without spin–orbit coupling, which would split Ba 5p and Pt 5d."], "values": {"filled_shells": {"Ba 5p": {"electrons_per_atom": 5.9, "centre_eV": -13.42, "lower_mark_eV": -13.7, "upper_mark_eV": -11.6}, "Pt 5d": {"electrons_per_atom": 9.0, "centre_eV": -3.79, "lower_mark_eV": -5.5, "upper_mark_eV": -2.0}, "Ge 4s": {"electrons_per_atom": 1.6, "centre_eV": -8.32, "lower_mark_eV": -11.3, "upper_mark_eV": -2.6}, "Ge 4p": {"electrons_per_atom": 2.9, "centre_eV": -3.31, "lower_mark_eV": -8.7, "upper_mark_eV": -0.7}}, "states_at_the_fermi_level_per_eV_per_atom": 0.31, "mean_states_per_eV_per_atom_in_ranges_from_the_fermi_level": {"−1.5 to 0 eV": 0.43, "−0.3 to 0 eV": 0.32, "0 to 0.3 eV": 0.35, "0 to 1.5 eV": 0.22}, "shares_at_the_fermi_level_percent": {"Ge 4p": 59, "Pt 5d": 14, "Ba 5d": 12, "Ge 4s": 8, "the rest": 7}, "states_at_the_fermi_level_per_eV_per_atom_of_its_element": {"Ba 5d": 0.19, "Pt 5d": 0.22, "Ge 4s": 0.041, "Ge 4p": 0.3}}, "structure": {"cell": {"a": 4.588, "c": 10.291}, "sites": [["Ba", "2a", 0, 0, 0], ["Pt", "2a", 0, 0, 0.3507], ["Ge", "2a", 0, 0, 0.5993], ["Ge", "4b", 0, 0.5, 0.2453]], "relaxed_in": "r²SCAN", "starting_structure": "a measured one from the Crystallography Open Database"}, "ground_state": {"method": "r²SCAN", "program": "our DFT code", "energy_above_hull_meV_per_atom": 0, "magnetic_order": "none"}, "notes_on_the_results": {"notes": ["Within 1.5 eV of the Fermi level the density of states, per eV and atom and averaged over about 0.1 eV, is highest (0.56) at −1.00 eV. Within 1.5 eV of the Fermi level it is lowest (0.12) at +1.20 eV."]}, "run_times": {"this_property": ["Our DFT code, r²SCAN single point with density of states, 2 runs (5 atoms, 9×9×9 k-mesh, 16×16×16 k-mesh for the density of states): 44 to 50 s each on 4 vCPUs (AMD EPYC).", "Of these, the runs added for the analysis of the shells used 2.9 vCPU-minutes.", "Of these, the runs added for the analysis of the Fermi level used 3.3 vCPU-minutes."]}}